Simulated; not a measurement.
{"formula": "RbRuO4", "space_group": "I4_1/a", "property": "refractive index and optical absorption", "method": {"name": "r²SCAN by independent particles, moved to HSE06's gap, without excitons, local fields, phonons or spin–orbit coupling", "program": "dft", "known_error": "We have no test on magnets, and in our tests on 54 other crystals with direct gaps over 1.2 eV, it missed the refractive index measured below the gap by 3% on average."}, "notes": ["The onsets share the error of HSE06's gap. In our one test on a magnet of a 4d or 5d metal HSE06's gap was about 2 eV wider than the measured one, and in 44 magnetic insulators of 3d metals it missed by 0.7 eV on average.", "Coordinates of k are in the reciprocal axes of the conventional cell.", "The remaining notes are on the crystal's structure and ground state.", "r²SCAN can choose the wrong magnetic order, or give one to a crystal that really has none."], "caution": "Some of these results are doubtful; see the notes after them.", "values": {"refractive_index_at_long_wavelengths": 1.98, "electronic_permittivity": 3.91, "refractive_index_at_589_nm": 2.01, "refractive_index_at_589_nm_by_polarisation": {"across c": 1.94, "along c": 2.14}, "birefringence_at_long_wavelengths": 0.057, "birefringence_at_589_nm": 0.204, "abbe_number": null, "onset_of_direct_absorption_at_1_per_μm_eV": 1.77, "onset_above_band_gap_eV": 0.14, "onset_of_direct_absorption_at_10_per_μm_eV": 1.77, "direct_absorption_at_589_nm_per_μm": 1.7, "efficiency_of_an_ideal_solar_cell_0.5_μm_thick_by_direct_absorption_percent": 8.4}, "structure": {"origin_choice": 2, "cell": {"a": 5.843, "c": 13.138}, "sites": [["Rb", "4a", 0, 0.25, 0.125], ["Ru", "4b", 0, 0.25, 0.625], ["O", "16f", 0.1109, 0.0286, 0.6964]], "relaxed_in": "r²SCAN", "starting_structure": "a calculated one from the Alexandria database"}, "ground_state": {"method": "r²SCAN", "program": "dft", "energy_above_hull_meV_per_atom": 0, "magnetic_order": "antiferromagnetic"}, "notes_on_the_results": {"notes": ["Every transition is moved up by 1.41 eV, which makes the least direct gap 1.77 eV, as in HSE06. The band gap in HSE06 is 1.63 eV, and without phonons nothing is absorbed between the two.", "The transition across r²SCAN's least direct gap, at the zone-boundary point k = (0, 0, 1), is forbidden or nearly so: its Kane energy 2|p|²/m is under 0.01 eV. No transition at that point up to 3.0 eV higher has a mean Kane energy of 1 eV. But absorption is strong just above that gap, so the transition across the least direct gap doesn't describe the edge.", "Some polarisation reaches 1 per μm at 1.77 eV, but from 1.90 to 2.07 eV none does, and only at 2.11 eV do they all. By axis, it is first reached at 1.77 eV across c and 2.07 eV along c. In between, the strongest absorption falls back to 0.00 per μm, at 1.98 eV.", "Up to 9 eV, the mean ε₂, smoothed by 0.1 eV, has 8 peaks, of which the lowest in energy and the most prominent are 0.85 at 2.6 eV, 5.7 at 4.7 eV, 5.4 at 5.1 eV and 7.9 at 8.6 eV.", "Light of 589 nm lies above the direct gap, so the index there is the real part of a complex one, which we haven't tested and which can change fast with the wavelength. The mean index rises by 0.8048 from 656 to 486 nm, for an Abbe number of 1.2, which doesn't count, since the crystal absorbs at or near those wavelengths.", "Sunlight (AM1.5G) offers 24.7 mA/cm² above the band gap of 1.63 eV, of which a film 500 nm thick on a mirror, with no reflection at its front, absorbs 7.1 by direct transitions. With only the radiative loss of a perfect absorber with that gap, a film's efficiency would be 8.4%. That is as uncertain as the absorption near the edge.", "The shift exceeds the gap that it corrects, so the strength of the absorption near the edge is uncertain. Where that absorption is strong, the index is uncertain too, even at long wavelengths. In a magnet one shift for all transitions is crude, and those within an ion's own shell, which colour many such crystals, are missing.", "A weaker band lies below the main absorption, and the onset at 1 per μm may be either's.", "HSE06 can hold up moments and open a false gap in a compound of a 4d or 5d metal that is really a metal, as many ruthenates and molybdates are.", "The remaining notes are on the crystal's structure and ground state.", "Without a U, the gap in r²SCAN of a compound with moments on an open d shell can be several times too narrow.", "The ground state leaves out spin–orbit coupling, which is strong on Ru, and can change or remove the moments, and with them the order and any gap."]}, "run_times": {"this_property": ["HSE06 single point with band energies (12 atoms, 32 k-points, bands at 5 k-points, spin-polarised): 27 s on 16 vCPUs (AMD EPYC).", "r²SCAN single point with independent-particle optics (12 atoms, 192 k-points, 96-point k-mesh for the optics, 104 bands, k·p interpolation between the k-points, spin-polarised): 66 s on 16 vCPUs (Intel Xeon).", "r²SCAN single point with independent-particle optics (12 atoms, 192 k-points, 1 k-point for the optics, 25 empty bands, spin-polarised): 30 s on 16 vCPUs (AMD EPYC).", "Together these used 33 vCPU-minutes."]}}